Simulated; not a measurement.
{"step": "WOI* → WI* + O*", "face": "tetragonal WSi₂(112)", "about": "Part of a network of reactions for the thermal atomic layer deposition of WSi2 on itself. The slab was cut from the crystal at rev-vdW-DF2's lattice (a = 3.226, c = 7.858 Å), and is 8.4 Å thick, with its lowest 57% of atoms held and Si outermost. In rev-vdW-DF2 it had the lowest surface energy of 19 endings of 9 low-index faces that aren't polar, each in its smallest cell, at chemical potentials midway between those of the film's equilibria with its two neighbouring solids. In rev-vdW-DF2's tests of this slab with Cl, CO and an adatom, a finer k-mesh than the energies' moved an energy of adsorption by up to 0.005 eV (0.3%), a wider cell (where the site was the same) by 0.04 eV (2.4%), and more held layers by 0.09 eV (5.5%), where the percentages are of those energies' mean size. Its outer atoms shift off their symmetric places, in patterns that lie within 0.02 eV a cell of one another. The film is taken to be this form of the crystal, though it may grow in another, or be amorphous.", "method": "Plane-wave PAW DFT in our DFT code. rev-vdW-DF2 made the structures and vibrations, from starts that learned potentials proposed, and r²SCAN+rVV10, optB88-vdW and RPBE are single points on those structures. optB88-vdW is close kin to rev-vdW-DF2, so their agreement shows little, and RPBE has no dispersion, so it binds large fragments too weakly. A star marks what is adsorbed. Each fragment is alone in its cell on a clean face, where a film that grows is crowded and rough. Energies are electronic, with no zero-point energy unless they say so. The slab is W24Si60, with its lowest 48 atoms held, in a cell of 1.24 nm² by 25 Å, with a dipole correction. Its k-mesh is 2×2 shifted for structures and 3×3 for energies, which are extrapolated from a Gaussian smearing of 0.2 eV. Each energy had a search for lower electronic states. rev-vdW-DF2's also tested for a magnet, and the other methods have spin only where it found one. Wavenumbers are with the slab held still, so by the reduced mass the stretch of a bond to one of its atoms is too low, by up to about half where that atom is much the lighter. Reactants and products are each at their lowest found, and apart, from runs that aren't among those timed here. Atoms count as bonded within 1.22 times the sum of their covalent radii plus 0.1 Å, and hollows of different stacking aren't told apart.", "search": "The learned potential PET-MAD began 18 scans and 40 guesses with the bonds half made, and refined the lowest, which it also tried at 24 other places. Another learned potential climbed from 32 copies of the lowest tops. DFT tried 4 of the lowest paths, and a lower one may exist. Moves between sites and conformers are taken to be faster than the step. One calculator jumped between all these structures, which is the likely cause of any warning on its trajectory's energy.", "known_errors": ["Against 15 barriers of small molecules on Ru, Rh, Ir and NiAl, derived from measurements (three are those of functionals that match molecular beams, one of them RPBE), the mean absolute error was 0.41 eV (46% of the mean size) in rev-vdW-DF2, 0.50 (55%) in r²SCAN+rVV10, 0.35 (39%) in optB88-vdW and 0.16 (18%) in RPBE. On average rev-vdW-DF2 put the 7 from the gas 0.56 eV (77%) too low, the 5 splittings on the surface 0.29 eV (31%) too low and the 3 recombinations 0.28 eV (22%) too high. In rev-vdW-DF2, 29 differences between them of over 0.2 eV (0.87 on average) were 58% off, and 86% had the right sign. So rev-vdW-DF2 missed our pass mark (0.2 eV and 25%, with differences under 50% off and 85% right in sign). RPBE met it. Trends between faces are barely tested. No measured case had a halogen, a precursor or a large ligand, or was on Mo or a silicide.", "In all 26 whole reactions that were checked against tabulated enthalpies (of metal halides, carbonyls and RuO₄), all four methods put the way from the gaseous precursor to the film too far uphill, by a mean 1.6 to 1.9 eV a molecule (47% to 57% of the mean size). Their spread doesn't show this error, and how it's shared among the steps is unknown.", "A random 162 steps were searched again on PET-MAD alone, about three times as hard and from another seed. In rev-vdW-DF2 its top was over 0.1 eV lower (about 14% of a typical barrier) in 24, and that much higher in 11. Only 10 of the lower ones were converged saddles that lead to the products, and those were at most 0.5 eV lower.", "As a test of the program alone, VASP made r²SCAN+rVV10 single points on the same structures for 1099 steps of smaller fragments without spin. Its barriers differed from our DFT code's by a mean 0.004 eV (0.6% of their mean size), and by at most 0.03."], "outcome": "The top is a saddle that was converged on DFT's forces, with a negative curvature along its mode. DFT relaxations from its two sides gave the structures before and after it. Those could stop at 0.05 eV/Å, so either may be a shelf and no true minimum.", "top_above_the_reactants_eV": {"rev-vdW-DF2": 1.15, "r²SCAN+rVV10": 1.28, "optB88-vdW": 1.13, "RPBE": 1.19, "range": "0.15 eV, 13% of their mean size (0.15 eV without RPBE)"}, "reaction_energy_eV": {"rev-vdW-DF2": 0.07, "r²SCAN+rVV10": 0.03, "optB88-vdW": 0.05, "RPBE": 0.06, "range": "0.04 eV, of values near zero (0.04 eV without RPBE)", "signs": "too near zero to tell"}, "rates": {"about": "By transition-state theory, at kT/h over the highest in free energy of the top and the two sides, with no tunnelling, diffusion or count of equivalent paths. Where two fragments meet, a constant is per site, and is to be multiplied by both coverages. The adsorbate's atoms vibrate harmonically on a rigid slab, with imaginary modes and those under 50 cm⁻¹ raised to that, which understates the entropy of what is loosely bound.", "°C": [200, 300, 400], "forward": {"rev-vdW-DF2_zero_point_change_to_the_top_eV": -0.02, "rev-vdW-DF2_prefactor_over_the_top_at_300_°C_per_s": "3.0e+12", "log10_rate_constant_per_s": {"rev-vdW-DF2": [0.4, 2.5, 4.0], "r²SCAN+rVV10": [-1.0, 1.3, 3.0], "optB88-vdW": [0.6, 2.7, 4.2], "RPBE": [-0.1, 2.1, 3.7], "range": [1.6, 1.4, 1.2], "range_without_RPBE": [1.6, 1.4, 1.2]}}, "backward": {"rev-vdW-DF2_zero_point_change_to_the_top_eV": -0.02, "rev-vdW-DF2_prefactor_over_the_top_at_300_°C_per_s": "3.8e+12", "log10_rate_constant_per_s": {"rev-vdW-DF2": [1.3, 3.3, 4.7], "r²SCAN+rVV10": [-0.6, 1.7, 3.3], "optB88-vdW": [1.3, 3.3, 4.7], "RPBE": [0.7, 2.8, 4.2], "range": [1.9, 1.6, 1.4], "range_without_RPBE": [1.9, 1.6, 1.4]}}}, "in_rev-vdW-DF2": {"apart": {"WOI*": "W to 5 Si and 2 W; O to 1 Si", "WI*": "W to 5 Si and 2 W", "O*": "O to 2 Si"}, "along_the_path": {"before": {"eV_against_the_top_on_the_structures_mesh": -1.15, "parting_W1–O3_Å": 1.94, "bonded": "W to 5 Si and 2 W; O to 1 Si"}, "top": {"eV_against_the_top_on_the_structures_mesh": 0.0, "parting_W1–O3_Å": 3.28, "bonded": "W to 5 Si and 2 W; O to 1 Si and 1 W"}, "after": {"eV_against_the_top_on_the_structures_mesh": -0.1, "parting_W1–O3_Å": 3.6, "bonded": "W to 5 Si and 2 W; O to 2 Si and 1 W"}}, "at_the_top": {"bonds_to_the_slab_Å": {"W1–Si(s)": [2.48, 2.49, 2.51, 2.56, 2.6], "W1–W(s)": [3.16, 3.31], "O3–Si(s)": [1.65], "O3–W(s)": [2.19]}, "own_bonds_Å": {"W1–I2": 2.61}, "bader_charge_e": -1.43, "bader_charges_e": {"W1": 0.29, "I2": -0.36, "O3": -1.36}, "work_function_eV": {"clean": 4.63, "with_it": 4.7}, "d_band_centre_of_the_bonded_atoms_when_clean_eV": -0.31, "largest_move_of_a_slab_atom_Å": 0.52, "wavenumbers_cm-1": "19 24 69 104 144 154 216 315 649", "structure_Å": "W1 0.00 0.00 0.75; I2 0.07 -0.03 3.36; O3 2.33 -2.29 0.53; Si(s) 0.10 -0.07 -1.81; W(s) -0.68 2.36 -1.24; W(s) 2.58 -0.88 -1.13; Si(s) -1.59 -1.64 -0.49; Si(s) 1.67 1.52 -0.33; Si(s) -2.24 0.79 0.02; Si(s) 0.72 -2.30 0.19"}}, "doubts": ["Some of these results are doubtful; see the notes after them."], "notes_on_the_results": {"doubts": ["O* moves distant atoms of the slab by up to 0.49 Å, so its energy may include a change of the face itself.", "On a rigid slab the saddle has no imaginary mode, so its lowest one is left out of the rates."]}, "run_times": ["a search for a fragment's poses with the learned potential PET-MAD (87 atoms): 437 s on 16 vCPUs (AMD EPYC).", "a search for a step's saddles with the learned potential PET-MAD (87 atoms): 964 s on 16 vCPUs (AMD EPYC).", "rev-vdW-DF2 search for a saddle and its ends in our DFT code, with the learned potential PET-MAD choosing the steps, 2 runs (87 atoms): 1,888 to 2,167 s each on 16 vCPUs (AMD EPYC, Intel Xeon).", "rev-vdW-DF2 relaxation of a slab in our DFT code (84 atoms): 26 s on 16 vCPUs (AMD EPYC).", "rev-vdW-DF2 single point on a slab in our DFT code, with a search for lower electronic states, 3 runs (84 to 87 atoms): 16 to 189 s each on 16 vCPUs (AMD EPYC).", "r²SCAN+rVV10 single point on a slab in our DFT code, with a search for lower electronic states, 2 runs (84 to 87 atoms): 82 to 115 s each on 16 vCPUs (AMD EPYC).", "optB88-vdW single point on a slab in our DFT code, with a search for lower electronic states, 2 runs (84 to 87 atoms): 29 to 128 s each on 16 vCPUs (AMD EPYC, Intel Xeon).", "RPBE single point on a slab in our DFT code, with a search for lower electronic states, 2 runs (84 to 87 atoms): 19 to 47 s each on 16 vCPUs (AMD EPYC, Intel Xeon).", "searches for saddles and their ends with a learned potential, and not DFT (87 atoms): 15 s on one shared H100.", "rev-vdW-DF2 force constants of an adsorbate by finite differences in our DFT code (87 atoms): 579 s on 16 vCPUs (Intel Xeon)."]}